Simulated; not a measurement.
{"step": "Ru(PhEt)* + O* → Ru(cyclo[C(CH2CH2)CHCHCHCHCH])* + OH*", "abbreviations": {"PhEt": "ethylbenzene, C8H10"}, "face": "Ru(10-15)", "about": "Part of a network of reactions for the thermal atomic layer deposition of Ru on itself. The slab was cut from the crystal at rev-vdW-DF2's lattice (a = 2.711, c = 4.276 Å), and is 7.2 Å thick, with its lowest 50% of atoms held. It has narrow (0001) terraces, between steps of both close-packed sorts. In rev-vdW-DF2's tests of this slab with Cl, CO and an adatom, a finer k-mesh than the energies' moved an energy of adsorption by up to 0.01 eV (0.6%), a wider cell (where the site was the same) by 0.01 eV (0.6%), and more held layers by 0.13 eV (7.0%), where the percentages are of those energies' mean size.", "method": "Plane-wave PAW DFT in our DFT code. rev-vdW-DF2 made the structures and vibrations, from starts that learned potentials proposed, and r²SCAN+rVV10, optB88-vdW and RPBE are single points on those structures. optB88-vdW is close kin to rev-vdW-DF2, so their agreement shows little, and RPBE has no dispersion, so it binds large fragments too weakly. A star marks what is adsorbed. Each fragment is alone in its cell on a clean face, where a film that grows is crowded and rough. Energies are electronic, with no zero-point energy unless they say so. The slab is Ru100, with its lowest 50 atoms held, in a cell of 1.69 nm² by 25 Å, with a dipole correction. Its k-mesh is 2×2 shifted for structures and 2×2 shifted for energies, which are extrapolated from a Gaussian smearing of 0.2 eV. Each energy had a search for lower electronic states. rev-vdW-DF2's also tested for a magnet, and the other methods have spin only where it found one. Wavenumbers are with the slab held still, so by the reduced mass the stretch of a bond to one of its atoms is too low, by up to about half where that atom is much the lighter. Reactants and products are each at their lowest found, and apart, from runs that aren't among those timed here. Atoms count as bonded within 1.22 times the sum of their covalent radii plus 0.1 Å, and hollows of different stacking aren't told apart.", "search": "The learned potential PET-MAD began 18 scans and 40 guesses with the bonds half made, and refined the lowest, which it also tried at 24 other places. Another learned potential climbed from 32 copies of the lowest tops. DFT tried 4 of the lowest paths, and a lower one may exist. Moves between sites and conformers are taken to be faster than the step. One calculator jumped between all these structures, which is the likely cause of any warning on its trajectory's energy.", "known_errors": ["Against 15 barriers of small molecules on Ru, Rh, Ir and NiAl, derived from measurements (three are those of functionals that match molecular beams, one of them RPBE), the mean absolute error was 0.41 eV (46% of the mean size) in rev-vdW-DF2, 0.50 (55%) in r²SCAN+rVV10, 0.35 (39%) in optB88-vdW and 0.16 (18%) in RPBE. On average rev-vdW-DF2 put the 7 from the gas 0.56 eV (77%) too low, the 5 splittings on the surface 0.29 eV (31%) too low and the 3 recombinations 0.28 eV (22%) too high. In rev-vdW-DF2, 29 differences between them of over 0.2 eV (0.87 on average) were 58% off, and 86% had the right sign. So rev-vdW-DF2 missed our pass mark (0.2 eV and 25%, with differences under 50% off and 85% right in sign). RPBE met it. Trends between faces are barely tested. No measured case had a halogen, a precursor or a large ligand, or was on Mo or a silicide.", "In all 26 whole reactions that were checked against tabulated enthalpies (of metal halides, carbonyls and RuO₄), all four methods put the way from the gaseous precursor to the film too far uphill, by a mean 1.6 to 1.9 eV a molecule (47% to 57% of the mean size). Their spread doesn't show this error, and how it's shared among the steps is unknown.", "A random 162 steps were searched again on PET-MAD alone, about three times as hard and from another seed. In rev-vdW-DF2 its top was over 0.1 eV lower (about 14% of a typical barrier) in 24, and that much higher in 11. Only 10 of the lower ones were converged saddles that lead to the products, and those were at most 0.5 eV lower.", "As a test of the program alone, VASP made r²SCAN+rVV10 single points on the same structures for 1099 steps of smaller fragments without spin. Its barriers differed from our DFT code's by a mean 0.004 eV (0.6% of their mean size), and by at most 0.03."], "outcome": "The top is a saddle that was converged on DFT's forces, with a negative curvature along its mode. DFT relaxations from its two sides gave the structures before and after it. Those could stop at 0.05 eV/Å, so either may be a shelf and no true minimum.", "top_above_the_reactants_eV": {"r²SCAN+rVV10": 1.93, "optB88-vdW": 1.86, "RPBE": 1.99}, "reaction_energy_eV": {"rev-vdW-DF2": 0.05, "r²SCAN+rVV10": 0.07, "optB88-vdW": 0.02, "RPBE": -0.02, "range": "0.09 eV, of values near zero (0.05 eV without RPBE)", "signs": "too near zero to tell"}, "rates": {"about": "By transition-state theory, at kT/h over the highest in free energy of the top and the two sides, with no tunnelling, diffusion or count of equivalent paths. Where two fragments meet, a constant is per site, and is to be multiplied by both coverages. The adsorbate's atoms vibrate harmonically on a rigid slab, with imaginary modes and those under 50 cm⁻¹ raised to that, which understates the entropy of what is loosely bound.", "°C": [200, 300, 400], "forward": {"rev-vdW-DF2_zero_point_change_to_the_top_eV": -0.12, "rev-vdW-DF2_prefactor_over_the_top_at_300_°C_per_s": "1.8e+12", "log10_rate_constant_per_s": {"rev-vdW-DF2": [-5.8, -2.6, -0.4], "r²SCAN+rVV10": [-7.0, -3.6, -1.2], "optB88-vdW": [-6.3, -3.1, -0.8], "RPBE": [-7.7, -4.2, -1.7], "range": [1.9, 1.6, 1.3], "range_without_RPBE": [1.2, 1.0, 0.8]}}, "backward": {"rev-vdW-DF2_zero_point_change_to_the_top_eV": -0.11, "rev-vdW-DF2_prefactor_over_the_top_at_300_°C_per_s": "2.5e+12", "log10_rate_constant_per_s": {"rev-vdW-DF2": [-5.2, -2.1, 0.1], "r²SCAN+rVV10": [-6.2, -2.9, -0.6], "optB88-vdW": [-6.0, -2.8, -0.5], "RPBE": [-7.8, -4.3, -1.8], "range": [2.6, 2.2, 1.9], "range_without_RPBE": [1.0, 0.8, 0.7]}}}, "in_rev-vdW-DF2": {"apart": {"Ru(PhEt)*": "Ru to 5 Ru; C to 1 Ru (×4)", "O*": "O to 2 Ru", "Ru(cyclo[C(CH2CH2)CHCHCHCHCH])*": "Ru to 5 Ru; C to 1 Ru (×5)", "OH*": "O to 2 Ru"}, "along_the_path": {"before": {"eV_against_the_top_on_the_structures_mesh": -1.21, "parting_C2–H5_Å": 1.12, "forming_H5–O20_Å": 3.4, "bonded": "Ru to 5 Ru; C to 1 Ru (×5); O to 3 Ru"}, "top": {"eV_against_the_top_on_the_structures_mesh": 0.0, "parting_C2–H5_Å": 1.44, "forming_H5–O20_Å": 1.29, "bonded": "Ru to 5 Ru; C to 1 Ru (×4); H to 1 Ru; O to 3 Ru"}, "after": {"eV_against_the_top_on_the_structures_mesh": -0.85, "parting_C2–H5_Å": 2.58, "forming_H5–O20_Å": 0.98, "bonded": "Ru to 5 Ru; C to 1 Ru (×4); O to 2 Ru"}}, "at_the_top": {"bonds_to_the_slab_Å": {"Ru1–Ru(s)": [2.48, 2.48, 2.51, 2.72, 2.72], "C2–Ru(s)": [2.33], "H5–Ru(s)": [1.88], "C9–Ru(s)": [2.35], "C10–Ru(s)": [2.18], "C14–Ru(s)": [2.18], "O20–Ru(s)": [2.1, 2.13, 2.22]}, "own_bonds_Å": {"C2–C6": 1.53, "C6–C9": 1.52, "C9–C10": 1.44, "C10–C12": 1.44, "C12–C14": 1.43, "Ru1–C16": 2.5, "C14–C16": 1.44, "Ru1–C18": 2.13, "C9–C18": 1.46, "C16–C18": 1.44}, "bader_charge_e": -0.93, "bader_charges_e": {"Ru1": 0.13, "C2": -0.3, "C6": 0.06, "C9": -0.08, "C10": -0.11, "C12": -0.09, "C14": -0.1, "C16": -0.1, "C18": -0.14, "O20": -0.94}, "work_function_eV": {"clean": 4.87, "with_it": 4.21}, "d_band_centre_of_the_bonded_atoms_when_clean_eV": -1.46, "largest_move_of_a_slab_atom_Å": 0.12, "wavenumbers_cm-1": "1454i 65 84 105 150 155 165 178 208 239 253 269 286 342 402 407 478 482 493 533 565 579 635 719 738 754 801 858 864 872 932 953 967 988 1003 1094 1108 1118 1135 1172 1223 1245 1312 1337 1348 1361 1391 1408 1425 1445 1586 2858 2878 2944 2970 3011 3020 3072 3074 3091", "structure_Å": "Ru1 0.00 0.00 0.51; C2 3.64 -2.56 2.16; H3 4.40 -2.42 2.96; H4 3.49 -3.65 2.13; H5 4.74 -1.93 1.49; C6 2.33 -1.87 2.56; H7 2.19 -1.93 3.66; H8 1.48 -2.43 2.12; C9 2.15 -0.41 2.17; C10 3.27 0.45 1.92; H11 4.29 0.10 2.06; C12 3.06 1.87 1.77; H13 3.95 2.51 1.72; C14 1.80 2.47 2.04; H15 1.75 3.53 2.31; C16 0.68 1.61 2.29; H17 -0.26 2.06 2.63; C18 0.85 0.19 2.45; H19 0.14 -0.37 3.07; O20 5.72 -1.47 0.79; Ru(s) -0.64 1.33 -1.52; Ru(s) 0.74 -1.21 -1.52; Ru(s) -1.93 -1.02 -0.67; Ru(s) 1.33 2.30 -0.08; Ru(s) 2.65 -0.07 -0.11; Ru(s) 3.96 -2.47 -0.14; Ru(s) 6.47 -2.60 -0.86; Ru(s) 5.24 -0.29 -0.88"}}, "notes": ["Whatever has over nine atoms other than H is in a wider cell than the rest. Each energy is taken against its own cell's clean slab."], "notes_on_the_results": {"doubts": ["Ru(PhEt)* has a ring that lies on the slab, and holds its Ru by only one carbon, so it's well on the way to splitting."]}, "run_times": ["a search for a fragment's poses with the learned potential PET-MAD (119 atoms): 897 s on 16 vCPUs (AMD EPYC).", "a search for a step's saddles with the learned potential PET-MAD (120 atoms): 2,416 s on 16 vCPUs (Intel Xeon).", "rev-vdW-DF2 search for a saddle and its ends in our DFT code, with the learned potential PET-MAD choosing the steps, 2 runs (120 atoms): 3,758 to 3,869 s each on 16 vCPUs (Intel Xeon).", "rev-vdW-DF2 relaxation of a slab in our DFT code (100 atoms): 60 s on 16 vCPUs (AMD EPYC).", "rev-vdW-DF2 single point on a slab in our DFT code, with a search for lower electronic states, 3 runs (100 to 120 atoms): 44 to 1,186 s each on 16 vCPUs (AMD EPYC, Intel Xeon).", "r²SCAN+rVV10 single point on a slab in our DFT code, with a search for lower electronic states, 2 runs (100 to 120 atoms): 226 to 282 s each on 16 vCPUs (AMD EPYC).", "optB88-vdW single point on a slab in our DFT code, with a search for lower electronic states, 2 runs (100 to 120 atoms): 54 to 275 s each on 16 vCPUs (AMD EPYC, Intel Xeon).", "RPBE single point on a slab in our DFT code, with a search for lower electronic states, 2 runs (100 to 120 atoms): 59 to 69 s each on 16 vCPUs (AMD EPYC, Intel Xeon).", "searches for saddles and their ends with a learned potential, and not DFT (120 atoms): 33 s on one shared H100.", "rev-vdW-DF2 force constants of an adsorbate by finite differences in our DFT code, 4 runs (120 atoms): 1,162 to 6,085 s each on 16 vCPUs (AMD EPYC, Intel Xeon)."]}